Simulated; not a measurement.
{"formula": "C15H8ClFO2", "space_group": "P-1", "property": "refractive index and optical absorption", "method": {"name": "r²SCAN+rVV10 by independent particles, moved to HSE06's gap, without excitons, local fields, phonons or spin–orbit coupling", "program": "dft", "known_error": "In our tests on three crystals of molecules or rare-gas atoms the refractive index was 6 to 9% too high, partly because their relaxed cells are denser than the measured ones."}, "notes": ["Local fields, which are strong in a molecule or a molecular ion, would lower the index most along its bonds, and can halve the birefringence, though they hardly changed a carbonate's.", "The onsets rest on HSE06's gap, which is too narrow in such crystals, and leave out excitons, which lower a real edge and so take back much of that error, or reverse it. In our two tests, that gap lay 0.3 and 0.4 eV above the measured edge of absorption.", "Coordinates of k are in the reciprocal axes of the conventional cell.", "The remaining notes are on the crystal's structure and ground state.", "In a crystal of molecules, the gap in r²SCAN+rVV10 was typically 35 to 45% narrower than by G₀W₀ in our tests."], "values": {"refractive_index_at_long_wavelengths": 1.85, "electronic_permittivity": 3.43, "refractive_index_at_589_nm": 1.92, "refractive_index_at_589_nm_by_polarisation": {"at 45° from b": 1.73, "at 21° from a": 1.88, "at 39° from c": 2.13}, "birefringence_at_long_wavelengths": 0.336, "birefringence_at_589_nm": 0.401, "abbe_number": 15, "onset_of_direct_absorption_at_1_per_μm_eV": 3.77, "onset_above_band_gap_eV": 0.11, "onset_of_direct_absorption_at_10_per_μm_eV": 3.78, "direct_absorption_at_589_nm_per_μm": 0, "efficiency_of_an_ideal_solar_cell_0.5_μm_thick_by_direct_absorption_percent": 0.3}, "structure": {"cell": {"a": 7.066, "b": 7.314, "c": 11.457, "alpha": 78.86, "beta": 83.01, "gamma": 77.22}, "sites": [["C", "2i", 0.0204, 0.0435, 0.1978], ["C", "2i", 0.0633, 0.7324, 0.9871], ["C", "2i", 0.1178, 0.864, 0.8901], ["C", "2i", 0.1951, 0.6404, 0.0698], ["C", "2i", 0.2245, 0.1233, 0.6961], ["C", "2i", 0.2355, 0.4592, 0.5932], ["C", "2i", 0.2511, 0.2666, 0.5892], ["C", "2i", 0.2493, 0.5933, 0.4906], ["C", "2i", 0.2844, 0.2159, 0.4762], ["C", "2i", 0.2833, 0.5342, 0.3805], ["C", "2i", 0.3029, 0.3439, 0.3718], ["C", "2i", 0.3062, 0.9044, 0.8762], ["C", "2i", 0.3563, 0.0397, 0.7752], ["C", "2i", 0.3823, 0.68, 0.0566], ["C", "2i", 0.4379, 0.8098, 0.9613], ["H", "2i", 0.0823, 0.2963, 0.0043], ["H", "2i", 0.1529, 0.5375, 0.1444], ["H", "2i", 0.2333, 0.7414, 0.4971], ["H", "2i", 0.2932, 0.6401, 0.3009], ["H", "2i", 0.3288, 0.2931, 0.2874], ["H", "2i", 0.4169, 0.1603, 0.0504], ["H", "2i", 0.4861, 0.6065, 0.121], ["H", "2i", 0.5004, 0.0722, 0.7618], ["O", "2i", 0.0423, 0.0825, 0.7075], ["O", "2i", 0.1852, 0.067, 0.1964], ["Cl", "2i", 0.1966, 0.5362, 0.7298], ["F", "2i", 0.2992, 0.0317, 0.4698]], "relaxed_in": "r²SCAN+rVV10", "starting_structure": "a measured one from the Crystallography Open Database"}, "ground_state": {"method": "r²SCAN+rVV10", "program": "dft", "energy_above_hull_meV_per_atom": 265, "magnetic_order": "none"}, "notes_on_the_results": {"notes": ["Every transition is moved up by 0.71 eV, which makes the least direct gap 3.77 eV, as in HSE06. The band gap in HSE06 is 3.66 eV, and without phonons nothing is absorbed between the two.", "The transition across r²SCAN+rVV10's least direct gap, at a point near k = (−0.26, 0.44, 0.26), is weak: its Kane energy 2|p|²/m is 0.63 eV, as a mean over polarisations. The first transition at that point whose mean Kane energy is 1 eV or more lies 0.53 eV higher. But absorption is strong just above that gap, so the transition across the least direct gap doesn't describe the edge.", "Some polarisation reaches 1 per μm at 3.77 eV, and at 4.28 eV all of them do, a spread of 0.51 eV. The first polarisation lies at 34° from a and the last at 45° from b, 80° apart.", "Up to 11 eV, the mean ε₂, smoothed by 0.1 eV, has 7 peaks, of which the lowest in energy and the most prominent are 1.6 at 3.9 eV, 4.2 at 4.4 eV, 4.3 at 5.8 eV and 1.4 at 7.9 eV.", "The remaining notes are on the crystal's structure and ground state.", "Its volume ends 7% smaller than in the measured structure from which it began. The calculation leaves out thermal and zero-point expansion."]}, "run_times": {"this_property": ["HSE06 single point with band energies (54 atoms, 18 k-points, bands at 7 k-points): 71 s on 32 vCPUs (Intel Xeon).", "r²SCAN+rVV10 single point with independent-particle optics (54 atoms, 32 k-points, 16-point k-mesh for the optics, 228 bands, k·p interpolation between the k-points): 29 s on 16 vCPUs (AMD EPYC).", "r²SCAN+rVV10 single point with independent-particle optics (54 atoms, 32 k-points, 1 k-point for the optics, 77 empty bands): 30 s on 16 vCPUs (Intel Xeon).", "Together these used 54 vCPU-minutes."]}}